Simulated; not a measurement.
{"formula": "Ga4AlSb5", "space_group": "R3m", "property": "point defect", "of": {"defect": "Mg on Al's site"}, "method": {"name": "DD-RSH-CAM supercell at one k-point, with the atoms held where r²SCAN+rVV10 left them after a search in PBEsol, and corrected for its size", "program": "VASP 6.6.1, with our DFT code for the band gap and the permittivities, and pydefect 0.10.1 for the correction", "known_error": "Four deep acceptors' levels were 0.4 to 1.2 eV deeper than measured."}, "notes": ["Charges from +1 to −1 were calculated, in a supercell of 70 atoms whose images lie 11.4 Å apart. There, at one mean-value k-point, away from Γ, VASP relaxed eight defect structures with PBEsol, and then, with r²SCAN+rVV10, the best at each charge that the defect held. A relaxation stops, often at its first step in the second functional, once it is predicted to gain under 4 meV more in the first or 8 meV in the second, and that gain is counted. One that runs out of steps may have up to 50 meV left. The size correction (after Kumagai and Oba) uses a static permittivity of 15.0 to 15.2 by axis.", "Only the nearest neighbours are listed, so longer bonds may be left out.", "A shallow level's depth isn't the hybrid's own, since the model takes its mass and permittivity from the study in r²SCAN.", "The remaining notes are on the crystal's structure and ground state.", "Without spin–orbit coupling, a narrow gap in r²SCAN+rVV10 of a compound of Sb, Te, Hg or Tl can be too wide as well as too narrow.", "With spin–orbit coupling a gap in r²SCAN+rVV10 is usually too narrow, so it needn't be nearer the real one than the gap without."], "caution": "Some of these results are doubtful; see the notes after them.", "values": {"host_band_gap_eV": 1.07, "stable_charges": [0, -1], "transition_levels": [{"charges": "0/-1", "above_valence_band_eV": 0.02, "below_conduction_band_eV": 1.05, "kind": "shallow acceptor"}]}, "structure": {"cell": {"a": 4.325, "c": 52.961}, "sites": [["Ga", "3a", 0, 0, 0], ["Ga", "3a", 0, 0, 0.2004], ["Ga", "3a", 0, 0, 0.3998], ["Ga", "3a", 0, 0, 0.6002], ["Al", "3a", 0, 0, 0.8], ["Sb", "3a", 0, 0, 0.0499], ["Sb", "3a", 0, 0, 0.2503], ["Sb", "3a", 0, 0, 0.4498], ["Sb", "3a", 0, 0, 0.6501], ["Sb", "3a", 0, 0, 0.8504]], "relaxed_in": "r²SCAN+rVV10", "starting_structure": "a guess, made by putting other elements into another crystal's structure, and relaxing or resizing it with learned potentials"}, "ground_state": {"method": "r²SCAN+rVV10", "program": "our DFT code", "energy_above_hull_meV_per_atom": 1, "magnetic_order": "none"}, "notes_on_the_results": {"notes": ["VASP then ran DD-RSH-CAM on two of the defect's structures and on the perfect cell, with the atoms held. Those are the states that were stable in r²SCAN or might become so, and the hybrid hasn't tested any other charge. The valence-band top is the perfect cell's highest level, moved by r²SCAN's step from its k-point to the true top, and the gap of 1.1 eV is DD-RSH-CAM's by our DFT code. These values leave out spin–orbit coupling, which narrows the ground state's gap by 0.21 eV. DD-RSH-CAM's share of exact exchange falls from 100% at short range to 7% at long range, which is the inverse of the crystal's electronic permittivity, and is half way between at 0.4 Å.", "As the Fermi level rises through the gap, the defect's charge goes from 0 to −1. (0/−1) is shallow: no deeper state of its hole was found, and a hydrogen-like model with a calculated band mass of 0.31 free-electron masses binds it by roughly 0.019 eV. No positive state was found to be stable in the gap.", "Counting from the valence-band top, the study from r²SCAN+rVV10's energies, in HSE06's gap of 1.0 eV, has (0/−1) shallow, about 0.019 eV from the valence-band top by a hydrogen-like model.", "At a charge of −1, it has 4 Sb at 2.72 to 2.75 Å, where Al had 4 Sb at 2.66 Å.", "In DD-RSH-CAM some of the charge is in a band at a charge of 0, so that state is left out.", "These further numbers aren't settled. A state at a charge of 0 isn't counted, since some of the charge is in a band. If it is counted, then by DD-RSH-CAM's own states, at 0 and −1, (0/−1) lies 0.00 eV inside the valence band. The energy of so spread a hole depends on the cell. At its one k-point, the perfect crystal's highest filled level lies 0.28 eV below the valence-band top, and the hole gains up to 0.11 eV by exchange with itself."]}, "run_times": {"this_property": ["Our DFT code, r²SCAN DFPT permittivity and Born charges with their ground state (10 atoms, 169 k-points, further k-points of its own for the field's response): 2.5 min on 16 vCPUs (AMD EPYC).", "Our DFT code, RPA@r²SCAN dielectric matrix at one q-point with its ground state (10 atoms, 4 k-points, 1,193 empty bands, 150 eV screening cutoff): 26 s on 16 vCPUs (AMD EPYC).", "Our DFT code, DD-RSH-CAM single point (10 atoms, 64 k-points): 78 s on 16 vCPUs (AMD EPYC).", "Our DFT code, DD-RSH-CAM's screened stand-in single point with band energies (10 atoms, 64 k-points, bands at 2 k-points): 2.0 min on 16 vCPUs (AMD EPYC).", "Our DFT code, r²SCAN single point, 2 runs (10 atoms): 9 s (49 k-points) and 15 s (169 k-points) on 4 vCPUs (AMD EPYC).", "Our DFT code, r²SCAN single point with band energies, 3 runs (10 atoms, 100 k-points): from 14 s (bands at 7 k-points) to 27 s (bands at 55 k-points) on 4 vCPUs (AMD EPYC), summing to 57 s.", "Our DFT code, HSE06 single point with band energies (10 atoms, 64 k-points, bands at 2 k-points): 2.0 min on 16 vCPUs (AMD EPYC).", "Our DFT code, r²SCAN DFPT Γ-point phonons, permittivity and Born charges with their ground state (10 atoms, 169 k-points, further k-points of its own for the field's response): 4.4 min on 16 vCPUs (AMD EPYC).", "pydefect, finite-size charge corrections, 8 runs: 2 to 3 s each on 4 vCPUs (AMD EPYC), summing to 18 s.", "Its runs, timed or not, include those on the perfect crystal, and the semilocal search for the defect's structures."]}}